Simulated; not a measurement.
{"formula": "NaOsO4", "space_group": "I4_1/a", "property": "refractive index and optical absorption", "method": {"name": "r²SCAN by independent particles, moved to HSE06's gap, without excitons, local fields, phonons or spin–orbit coupling", "program": "dft", "known_error": "We have no test on magnets, and in our tests on 54 other crystals with direct gaps over 1.2 eV, it missed the refractive index measured below the gap by 3% on average."}, "notes": ["Spin–orbit coupling, which is left out, may change the gap and this spectrum.", "The onsets share the error of HSE06's gap. We have no test on such magnets, and in our tests on 44 magnetic insulators of 3d metals HSE06 missed the measured gap by 0.7 eV on average.", "Coordinates of k are in the reciprocal axes of the conventional cell.", "The remaining notes are on the crystal's structure and ground state.", "r²SCAN can choose the wrong magnetic order, or give one to a crystal that really has none."], "caution": "Some of these results are doubtful; see the notes after them.", "values": {"refractive_index_at_long_wavelengths": 2.13, "electronic_permittivity": 4.53, "refractive_index_at_589_nm": 2.09, "refractive_index_at_589_nm_by_polarisation": {"across c": 1.9, "along c": 2.41}, "birefringence_at_long_wavelengths": 0.025, "birefringence_at_589_nm": 0.511, "abbe_number": null, "onset_of_direct_absorption_at_1_per_μm_eV": 2.02, "onset_above_band_gap_eV": 0.37, "onset_of_direct_absorption_at_10_per_μm_eV": 2.03, "direct_absorption_at_589_nm_per_μm": 1.2, "efficiency_of_an_ideal_solar_cell_0.5_μm_thick_by_direct_absorption_percent": 10.8}, "structure": {"origin_choice": 2, "cell": {"a": 5.262, "c": 11.786}, "sites": [["Na", "4a", 0, 0.25, 0.125], ["Os", "4b", 0, 0.25, 0.625], ["O", "16f", 0.1545, 0.01, 0.7001]], "relaxed_in": "r²SCAN", "starting_structure": "a calculated one, made by putting other elements into a structure from the Materials Project or the Crystallography Open Database and relaxing it with the learned potential PET-OMat"}, "ground_state": {"method": "r²SCAN", "program": "dft", "energy_above_hull_meV_per_atom": 0, "magnetic_order": "antiferromagnetic"}, "notes_on_the_results": {"notes": ["Every transition is moved up by 1.25 eV, which makes the least direct gap 2.02 eV, as in HSE06. The band gap in HSE06 is 1.65 eV, and without phonons nothing is absorbed between the two.", "The transition across r²SCAN's least direct gap, at a point near k = (0.3, 0.19, 0.07), is forbidden or nearly so: its Kane energy 2|p|²/m is under 0.01 eV. No transition at that point up to 3.0 eV higher has a mean Kane energy of 1 eV. But absorption is strong just above that gap, so the transition across the least direct gap doesn't describe the edge.", "Up to 9 eV, the mean ε₂, smoothed by 0.1 eV, has 5 peaks, of which the lowest in energy and the most prominent are 3.9 at 2.5 eV, 8.2 at 5.3 eV, 3.5 at 6.9 eV and 5.2 at 8.2 eV.", "Light of 589 nm lies above the direct gap, so the index there is the real part of a complex one, which we haven't tested and which can change fast with the wavelength. The mean index doesn't rise from 656 nm to 486, where it is 2.36 and 1.54, so it has no Abbe number.", "Sunlight (AM1.5G) offers 24.0 mA/cm² above the band gap of 1.65 eV, of which a film 500 nm thick on a mirror, with no reflection at its front, absorbs 8.9 by direct transitions. With only the radiative loss of a perfect absorber with that gap, a film's efficiency would be 10.8%. With so indirect a gap a real film also absorbs with a phonon's help, as silicon does, and could be far more efficient. That is as uncertain as the absorption near the edge.", "The shift exceeds the gap that it corrects, so the strength of the absorption near the edge is uncertain. Where that absorption is strong, the index is uncertain too, even at long wavelengths. In a magnet one shift for all transitions is crude, and those within an ion's own shell, which colour many such crystals, are missing. If p, d or f levels of Os form a band edge, spin–orbit coupling mixes them, which can brighten a weak or forbidden transition, though not one that parity forbids.", "HSE06 can hold up moments and open a false gap in a compound of a 4d or 5d metal that is really a metal, as many ruthenates and molybdates are.", "The remaining notes are on the crystal's structure and ground state.", "In r²SCAN, a gap as narrow as this crystal's is often half the real one, or less."]}, "run_times": {"this_property": ["HSE06 single point with band energies (12 atoms, 4×4×4 k-mesh, bands at 1 k-point, spin-polarised): 27 s on 16 vCPUs (Intel Xeon).", "r²SCAN single point with independent-particle optics (12 atoms, 245 k-points, 95 bands, k·p interpolation between the k-points, spin-polarised): 2.3 min on 4 vCPUs (Intel Xeon).", "r²SCAN single point with independent-particle optics (12 atoms, 245 k-points, 1 k-point for the optics, 26 empty bands, spin-polarised): 66 s on 4 vCPUs (Intel Xeon).", "Together these used 21 vCPU-minutes."]}}